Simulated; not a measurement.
{"formula": "ZrN", "space_group": "Fm-3m", "property": "the elastic constants, and the bulk, shear and Young's moduli, in a hybrid", "method": {"name": "small strains in a hybrid, starting from the crystal as relaxed in B3LYP", "program": "dft", "run_in": "B3LYP", "as_run": ["The DFT code strained the relaxed crystal in B3LYP. Its stresses are corrected for a coarse k-mesh by runs of r²SCAN. r²SCAN has next to no gap there, so that correction is rough. With unscreened exchange a metal's shear constants may be further off."], "in_general": "The crystal is strained slightly along each independent direction, in the hybrid that relaxed it and its own magnetic order. Each cell's atoms are relaxed on a coarse k-mesh, and r²SCAN's change of stress on a fine one corrects for that, except in a magnetic or correlated insulator, or where a strain nearly closes r²SCAN's gap. The moduli are Hill's means at 0 K. The DFT code relaxes the crystal and each strained cell's atoms, and gives the stresses. Our own scripts combine them and fit the constants."}, "caution": "Some of these results are doubtful; see the notes after them.", "structure": {"cell": {"a": 4.609}, "sites": [["Zr", "4a", 0, 0, 0], ["N", "4b", 0.5, 0.5, 0.5]], "relaxed_in": "B3LYP", "starting_structure": "a measured one from the Crystallography Open Database"}, "values": {"bulk_modulus_in_GPa": 256, "shear_modulus_in_GPa": 150, "Young's_modulus_in_GPa": 377}, "notes_on_the_results": {"notes": ["The DFT code strained the relaxed crystal in B3LYP. Its stresses are corrected for a coarse k-mesh by runs of r²SCAN. r²SCAN has next to no gap there, so that correction is rough. With unscreened exchange a metal's shear constants may be further off.", "Elastic constants in GPa (atoms relaxed under strains of about 2%): C₁₁ = 524, C₁₂ = 122, C₄₄ = 124.", "A polycrystal, by Hill's mean: bulk modulus 256 GPa, shear modulus 150 GPa, Young's modulus 377 GPa, Poisson's ratio 0.25.", "With 2,744 k-points on the coarse mesh in place of 1,728, the bulk and shear moduli are 255 and 145 GPa, and single strains' stiffnesses move by up to 6%.", "Held at the hybrid's lattice and not its own, and with its atoms relaxed, r²SCAN gives a bulk modulus of 248 GPa and a shear modulus of 151 GPa."], "on_the_method": {"caveats": ["With 2,744 k-points on the coarse mesh in place of 1,728, the bulk and shear moduli are 255 and 145 GPa, and single strains' stiffnesses move by up to 6%."]}}, "run_times": {"this_calculation": ["r²SCAN relaxation in a fixed cell for the elastic constants (2 atoms, 25×25×25 k-mesh, 1 step): 8 s on 4 vCPUs (AMD EPYC).", "r²SCAN relaxation in a fixed cell for the elastic constants, 2 runs (2 atoms, 25×25×25 k-mesh, 1 step): 6 to 10 s each on 16 vCPUs.", "B3LYP relaxation in a fixed cell for the elastic constants, 2 runs (2 atoms, 12×12×12 k-mesh, 1 step): 47 to 48 s each on 16 vCPUs (Intel Xeon).", "r²SCAN single point for the elastic constants, 6 runs (2 atoms): from 3 s (14×14×14 k-mesh) to 22 s (25×25×25 k-mesh) on 4 vCPUs, summing to 62 s.", "B3LYP single point for the elastic constants, 2 runs (2 atoms, 14×14×14 k-mesh): 77 to 84 s each on 16 vCPUs (AMD EPYC).", "Together these used 77 vCPU-minutes."]}}